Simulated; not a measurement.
{"formula": "Sr2UHfP4", "space_group": "P2/m", "property": "relaxed structure and formation energy", "method": {"name": "r²SCAN", "program": "dft", "known_error": "On compounds of Pa to Cm in our tests, with or without rVV10, it missed over 50 measured formation enthalpies by 0.07 to 0.08 eV per atom and 147 volumes by 2.2% on average. Its competing phases and elements may have used any of our builds. Put on one zero, their energies agreed within 0.13 meV per atom in nine of ten, but about one magnetic run in fifty ended in another state."}, "notes": ["A learned potential took the relaxation's first steps, and DFT finished it. No distortion of lower symmetry was looked for, except any that an order of spins or orbitals brings, so the crystal may be unstable against one.", "The values with spin–orbit coupling rest on a further run, with no atom moved and the spins started along c. All the others leave it out. With Pa to Cm we haven't tested the coupling's effect on the formation energy against measurement, and it can differ much between functionals and between programs.", "The hull is built from a list of measured and predicted phases of these elements, in the same method. Most of those were relaxed by a learned potential and then loosely by DFT, which in a few left the potential's cell as it was.", "In our tests the cohesive energies of 22 transition metals missed by 0.4 eV per atom on average, and a compound carries its elements' errors in proportion.", "In our tests the cohesive energies of Th to Cm missed by up to 1 eV per atom.", "The states at the Fermi level are averaged over about 0.1 eV.", "A label such as Sr1 counts that element's sites, in the structure's order.", "Our list of phases has no other structure of this formula, so none was compared.", "A partly filled 5f shell has several states in r²SCAN, and a calculation can end in one that is up to 0.1 eV per atom above the lowest, with another gap and another ranking of the magnetic orders. In our tests, r²SCAN's volumes for metals with moments on uranium ran from 4% too small to 7% too large.", "The moments on uranium are the spins alone, without the orbital moment, which opposes the spin and is usually as large or larger. The real moments on uranium, and their order, may be quite different, and in many such metals they vanish.", "Uranium has no stable isotope, so this crystal is radioactive.", "r²SCAN can give a metal moments that are too large, or that the real one lacks, and can choose the wrong order."], "caution": "Some of these results are doubtful; see the notes after them.", "values": {"formation_energy_eV_per_atom": -1.37, "energy_above_hull_meV_per_atom": 5, "cohesive_energy_eV_per_atom": 4.99, "band_gap_eV": 0.0, "states_at_fermi_level_per_eV_per_atom": 0.25, "unenhanced_sommerfeld_coefficient_mJ_per_K2_per_mol_of_atoms": 0.59, "density_g_per_cm3": 6.12, "volume_Å3_per_atom": 24.28, "magnetic_order": "ferromagnetic", "kind_of_order_is_decided_in_this_method": false, "net_moment_μB_per_formula_unit": 1.88, "formation_energy_with_spin_orbit_eV_per_atom": -1.375, "band_gap_with_spin_orbit_eV": 0.0, "states_at_fermi_level_with_spin_orbit_per_eV_per_atom": 0.29, "dimensions_of_bonding": 3, "is_polar": false, "nearest_neighbours_Å": {"Hf–P": 2.68, "U–P": 2.78, "Sr–P": 3.02}, "neighbours": {"Sr1": "6 P (4 at 3.10 and 2 at 3.11 Å) [SrP₆ octahedron, angles 81 to 99°]", "Sr2": "6 P (2 at 3.02 and 4 at 3.03 Å) [SrP₆ octahedron, angles 81 to 99°]", "U": "6 P (2 at 2.78 and 4 at 2.79 Å) [UP₆ octahedron, angles 84 to 96°]", "Hf": "6 P (2 at 2.68 and 4 at 2.72 Å) [HfP₆ octahedron, angles 84 to 96°]", "P1": "1 Hf at 2.68 Å, 2 U at 2.79 Å and 3 Sr (2 at 3.03 and 1 at 3.11 Å)", "P2": "2 Hf at 2.72 Å, 1 U at 2.78 Å and 3 Sr (1 at 3.02 and 2 at 3.10 Å)"}, "lowest_mixture_of_other_formulas": [{"formula": "SrHfP2", "space_group": "R-3m", "share_of_atoms": 0.5, "formation_energy_eV_per_atom": -1.401, "structure_is_from": "Alexandria"}, {"formula": "SrUP2", "space_group": "R-3m", "share_of_atoms": 0.5, "formation_energy_eV_per_atom": -1.349, "structure_is_from": "Alexandria"}], "energy_above_that_mixture_meV_per_atom": 5}, "structure": {"cell": {"a": 6.98, "b": 4.042, "c": 7.262, "beta": 108.54}, "sites": [["Sr", "1a", 0, 0, 0], ["Sr", "1e", 0.5, 0.5, 0], ["U", "1f", 0, 0.5, 0.5], ["Hf", "1g", 0.5, 0, 0.5], ["P", "2m", 0.2486, 0, 0.7119], ["P", "2n", 0.2722, 0.5, 0.2909]], "relaxed_in": "r²SCAN", "before_relaxation": {"source": "a calculated one from the Alexandria database", "space_group": "P2/m", "cell": {"a": 6.909, "b": 4.012, "c": 7.269, "beta": 108.39}, "sites": [["Sr", "1a", 0, 0, 0], ["Sr", "1e", 0.5, 0.5, 0], ["U", "1f", 0, 0.5, 0.5], ["Hf", "1g", 0.5, 0, 0.5], ["P", "2m", 0.2449, 0, 0.7106], ["P", "2n", 0.2692, 0.5, 0.2916]]}}, "notes_on_the_results": {"notes": ["Through its 6 P, Sr1 shares edges with 6 Sr, 4 U and 2 Hf, and corners with 6 Hf. Through its 6 P, Sr2 shares edges with 6 Sr, 2 U and 4 Hf, and corners with 6 U. Through its 6 P, U shares edges with 6 Sr, 2 U and 4 Hf, and corners with 6 Sr. Through its 6 P, Hf shares edges with 6 Sr, 4 U and 2 Hf, and corners with 6 Sr.", "The formation energy is relative to fcc Sr (ferromagnetic in r²SCAN, unlike the real metal; the moments lower that metal by about 8 meV per Sr atom), α-U, hcp Hf and black P (measured enthalpies usually start from red P or else from white P, which lies higher).", "The magnetic order is undecided, since the lowest states are too close to rank with confidence.", "Its electrons could fill whole bands, but these overlap the next by at least 0.83 eV. DFT can miss strong correlation in the 5f bands of uranium, so the real states at the Fermi level may be quite different."]}, "run_times": {"relaxation_and_ground_state": ["The learned potential PET-OMat, first guess at the structure, which DFT may not use (8 atoms): 11 s on 4 vCPUs (AMD EPYC).", "r²SCAN single point, 2 runs (8 atoms): 19 s (54 k-points, spin-polarised) and 22 s (240 k-points, light settings) on 4 vCPUs (Intel Xeon).", "r²SCAN single point, 19 runs (spin-polarised): from 7 s (8 atoms, 240 k-points, light settings) to 76 s (32 atoms, 63 k-points, light settings) on 16 vCPUs (Intel Xeon), summing to 7.4 min.", "r²SCAN relaxation (8 atoms, 200 k-points, spin-polarised, 6 steps): 2.6 min on 16 vCPUs (Intel Xeon).", "r²SCAN single point with band energies, 2 runs (8 atoms, 432 k-points, spin-polarised): 19 s (bands at 10 k-points) and 25 s (bands at 298 k-points) on 16 vCPUs (Intel Xeon).", "r²SCAN single point with density of states (8 atoms, 96 k-points, 768-point k-mesh for the density of states, spin-polarised): 22 s on 16 vCPUs (Intel Xeon).", "r²SCAN+SOC single point with density of states (8 atoms, 96 k-points, 768-point k-mesh for the density of states): 85 s on 16 vCPUs (Intel Xeon).", "Together these used 3.4 vCPU-hours."]}}